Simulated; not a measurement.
{"formula": "Ti3Nb2In3", "space_group": "Immm", "property": "plasma frequency and Fermi velocity", "method": {"name": "r²SCAN", "program": "The DFT code and BoltzTraP2 26.3.1", "known_error": "In our tests on 28 metals, its plasma frequencies missed the measured ones by 13% in the median and were mostly too high, most of all in the magnets Fe and FeSn, at 1.7 and 2.6 times the measured."}, "notes": ["BoltzTraP2 interpolated the bands from 4338 irreducible k-points. The sums over the Fermi surface are at 300 K, without spin–orbit coupling, averaged over magnetic domains. The plasma frequency is Drude's, unscreened. All electrons are taken to have one mean free path λ, which isn't calculated. Correlations that make electrons heavier are left out.", "These are the figures of the magnetic order that is given, and can change much with that order.", "The remaining notes are on the crystal's structure and ground state.", "r²SCAN can give a metal moments that are too large, or that the real one lacks, and can choose the wrong order."], "structure": {"cell": {"a": 3.934, "b": 4.367, "c": 17.676}, "sites": [["Ti", "2a", 0, 0, 0], ["Ti", "4j", 0.5, 0, 0.1231], ["Nb", "4i", 0, 0, 0.2437], ["In", "2c", 0.5, 0.5, 0], ["In", "4j", 0.5, 0, 0.3708]], "relaxed_in": "r²SCAN", "starting_structure": "a calculated one from the Alexandria database"}, "values": {"plasma_frequency_eV": 2.42, "rms_fermi_velocity_1e5_m_per_s": 2.67, "resistivity_times_mean_free_path_1e-16_ohm_m2": 24.1, "lowest_plasma_frequency_eV": 1.83, "highest_plasma_frequency_eV": 3.27, "resistivity_times_mean_free_path_along_best_axis_1e-16_ohm_m2": 13.7, "resistivity_times_mean_free_path_along_worst_axis_1e-16_ohm_m2": 40.6}, "ground_state": {"method": "r²SCAN", "program": "dft", "energy_above_hull_meV_per_atom": 37, "magnetic_order": "antiferromagnetic"}, "notes_on_the_results": {"notes": ["The plasma frequency is 3.27 eV along a, 1.89 along c and 1.83 along b, with a root mean square of 2.42. On their own k-mesh, these sums have 0.60 states per eV and atom at the Fermi level.", "The resistivity times λ is 13.7 × 10⁻¹⁶ Ω m² along a, 37.7 along c and 40.6 along b, with a harmonic mean of 24.1."]}, "run_times": {"this_property": ["r²SCAN single point with band energies, 17 runs (16 atoms, 400 k-points, spin-polarised): from 50 s (bands at 85 k-points) to 2.0 min (bands at 557 k-points) on 16 vCPUs (AMD EPYC), summing to 27 min.", "BoltzTraP2, band interpolation and Boltzmann transport, 4 runs (16 atoms, 22 bands): from 5 s (85 irreducible k-points) to 17 s (1,411 irreducible k-points) on 4 vCPUs (AMD EPYC), summing to 35 s.", "BoltzTraP2, band interpolation and Boltzmann transport (16 atoms, 22 bands, 4,338 irreducible k-points): 2.0 min on 32 vCPUs (AMD EPYC).", "Together these used 8.2 vCPU-hours."]}}